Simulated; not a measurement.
{"formula": "CsTl2LaF6", "space_group": "R3", "property": "electric field gradients and quadrupole couplings", "method": {"name": "r²SCAN", "program": "dft", "known_error": "In our tests on 74 crystals, 83 quadrupole couplings of various elements lay typically 10% from the measured ones, and within 25% four times in five, though small ones can be far off."}, "notes": ["The gradients are for atoms at rest. Vzz is the tensor's principal value of largest size. A coupling is the size of eQVzz/h, for the isotope's tabulated quadrupole moment Q (Stone, IAEA, INDC(NDS)-0833, 2021). A site's number counts its element's sites in the structure's order.", "Spin–orbit coupling is left out, which can move the gradients at and beside Tl. In our tests it moved some heavy elements' by next to nothing, and Bi's in Bi₂Se₃ by over half.", "We haven't compared a gradient at Tl1 and Tl2 with measurement, so the known error doesn't cover it.", "The remaining notes are on the crystal's structure and ground state.", "Without spin–orbit coupling, the gap in r²SCAN of a halide of Tl or Pb is typically about 10% too narrow.", "With spin–orbit coupling a gap in r²SCAN is usually too narrow, so it needn't be nearer the real one than the gap without."], "caution": "Some of these results are doubtful; see the notes after them.", "structure": {"cell": {"a": 6.98, "c": 16.564}, "sites": [["Cs", "3a", 0, 0, 0], ["Tl", "3a", 0, 0, 0.2358], ["Tl", "3a", 0, 0, 0.7416], ["La", "3a", 0, 0, 0.5175], ["F", "9b", 0.0657, 0.7257, 0.1256], ["F", "9b", 0.1037, 0.4148, 0.2838]], "relaxed_in": "r²SCAN", "starting_structure": "a calculated one from the Alexandria database"}, "values": {"sites": {"Cs": {"Vzz_1e21_V_per_m2": 6.64, "asymmetry": 0.0, "isotope": "133Cs", "quadrupole_coupling_size_MHz": 0.55, "highest_NQR_line_MHz": 0.118}, "Tl1": {"Vzz_1e21_V_per_m2": 6.55, "asymmetry": 0.0}, "Tl2": {"Vzz_1e21_V_per_m2": -7.6, "asymmetry": 0.0}, "La": {"Vzz_1e21_V_per_m2": 4.54, "asymmetry": 0.0, "Vzz_axis": "along c", "isotope": "139La", "quadrupole_coupling_size_MHz": 22.6, "highest_NQR_line_MHz": 4.85}, "F1": {"Vzz_1e21_V_per_m2": -0.64, "asymmetry": 0.77}, "F2": {"Vzz_1e21_V_per_m2": 1.49, "asymmetry": 0.94}}}, "ground_state": {"method": "r²SCAN", "program": "dft", "energy_above_hull_meV_per_atom": 90, "magnetic_order": "none"}, "notes_on_the_results": {"notes": ["Where the asymmetry is near 1, Vzz's sign and axis say little."]}, "run_times": {"this_property": ["r²SCAN single point with electric field gradients (10 atoms, 162 k-points): 26 s on 4 vCPUs (Intel Xeon)."]}}